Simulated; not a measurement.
{"formula": "TlCuThSe3", "space_group": "Cmcm", "property": "quasiparticle band gap", "method": {"name": "G₀W₀ from r²SCAN with the DFT code's correction for the incomplete basis and the self-energy's off-diagonal terms, without phonons or spin–orbit coupling, but for the values that name the coupling", "program": "The DFT code, with the basis correction and the off-diagonal terms from", "known_error": "In our tests on 40 compounds of Cu, G₀W₀ from r²SCAN with the basis correction and the self-energy's diagonal alone missed 26 measured band gaps by 0.3 eV on average (by 14% in the median) and by 0.8 at worst, and was too wide in 6 and too narrow in 20. It lay from 0.19 eV below to 0.78 eV above the 14 measured optical gaps, which excitons can lower, and differed from them by 7% in the median. Spin–orbit coupling was included in those tests."}, "notes": ["For the gap with spin–orbit coupling, each band edge is moved as the coupling moves it in r²SCAN.", "Coordinates of k are in the reciprocal axes of the conventional cell."], "values": {"band_gap_eV": 2.54, "gap_type": "indirect", "valence_top_at": "Γ", "conduction_bottom_at": "zone-boundary point k = (0, 1, 0)", "least_direct_gap_eV": 2.7, "least_direct_gap_at": "near k = (0, 0.66, 0)", "numerical_error_eV": 0.26, "quasiparticle_weight_at_valence_top": 0.74, "quasiparticle_weight_at_conduction_bottom": 0.78, "gap_between_the_same_states_in_r²SCAN_eV": 1.9, "gap_between_the_same_states_with_bare_exchange_eV": 9.1, "band_gap_with_spin_orbit_eV": 2.52, "least_direct_gap_with_spin_orbit_eV": 2.67}, "structure": {"cell": {"a": 4.173, "b": 14.232, "c": 10.887}, "sites": [["Tl", "4c", 0, 0.2518, 0.25], ["Cu", "4c", 0, 0.5343, 0.25], ["Th", "4a", 0, 0, 0], ["Se", "4c", 0, 0.9328, 0.25], ["Se", "8f", 0, 0.367, 0.5664]], "relaxed_in": "r²SCAN+rVV10", "starting_structure": "a measured one from the Crystallography Open Database"}, "ground_state": {"method": "r²SCAN+rVV10", "program": "dft", "energy_above_hull_meV_per_atom": 0, "band_gap_eV": 1.87, "band_gap_with_spin_orbit_eV": 1.85, "magnetic_order": "none"}, "notes_on_the_results": {"notes": ["G₀W₀ starts from r²SCAN without rVV10, whose gap on this structure is 1.90 eV.", "On 24 k-points, with the screening and the empty bands cut off at 100 eV, G₀W₀'s gap is an unconverged 2.12 eV between the two states that form the edges with the basis correction, but before the bands mix. Extrapolating the mesh, from 10 and 24 points, changes that by +0.01 eV. The DFT code's own correction for the incomplete basis, taken from two further runs on that finer mesh, one without it and one with it and with the program's own choice of bands and screening cutoff, changes it by +0.42 eV. The self-energy's off-diagonal terms, which let the bands mix, are from one more run on that mesh, with more bands, and change the gap by −0.01 eV. The numerical error is about ±0.26 eV, mostly from the basis. The basis's share of that error isn't measured for this crystal, but is taken as 40% of the correction, and at least 0.25 eV. That of the mixing is taken as 2% of the gap.", "r²SCAN can mix the empty f levels of Th with the d levels, which the off-diagonal terms can undo. For Th the effect of those terms is less sure, and may be overstated.", "The weights Z, the gaps between the same states and any remark on the bands' order are for the states before they mix.", "The compact d and f levels of Cu and Th converge very slowly with the basis in GW, so where they form a band edge, the gap rests on the DFT code's correction for that basis, and may be off by a few tenths of an eV.", "Spin–orbit coupling changes r²SCAN's gap by under 0.02 eV.", "The quasiparticle equation is linearised, but for the off-diagonal terms' effect, which is the difference between its roots with and without them. The weights Z are from the runs without the basis correction.", "The DFT code gives the quasiparticle levels and their correction for the basis, and our own scripts extrapolate them in k-points and interpolate them onto a denser mesh of k-points."]}, "run_times": {"this_property": ["G₀W₀@r²SCAN quasiparticle energies with their ground state (12 atoms, 10 k-points, 826 bands, 100 eV screening cutoff): 2.0 min on 4 vCPUs (Intel Xeon).", "G₀W₀@r²SCAN quasiparticle energies with their ground state (12 atoms, 24 k-points, 826 bands, 100 eV screening cutoff): 2.1 min on 16 vCPUs (Intel Xeon).", "r²SCAN+rVV10 single point with band energies, 2 runs (12 atoms, 48 k-points): 18 s (bands at 1 k-point) and 41 s (bands at 6 k-points) on 4 vCPUs (Intel Xeon).", "G₀W₀@r²SCAN quasiparticle energies without the basis correction, with their ground state (12 atoms, 24 k-points, 826 bands, 100 eV screening cutoff): 2.8 min on 4 vCPUs (Intel Xeon).", "G₀W₀@r²SCAN quasiparticle energies with the basis correction, with their ground state (12 atoms, 24 k-points, 546 bands, 100 eV screening cutoff): 2.1 min on 4 vCPUs (Intel Xeon).", "G₀W₀@r²SCAN quasiparticle energies with the basis correction and off-diagonal terms, with their ground state (12 atoms, 24 k-points, 627 bands, 100 eV screening cutoff): 7.4 min on 4 vCPUs (Intel Xeon).", "r²SCAN single point, 2 runs (12 atoms): 15 s (48 k-points) and 26 s (144 k-points) on 4 vCPUs (AMD EPYC).", "r²SCAN single point with band energies (12 atoms, 48 k-points, bands at 52 k-points): 11 s on 16 vCPUs (AMD EPYC).", "r²SCAN single point with band energies (12 atoms, 48 k-points, bands at 16 k-points): 23 s on 4 vCPUs (AMD EPYC).", "r²SCAN+SOC single point with band energies (12 atoms, 48 k-points, with a search for the band edges over many further k-points): 24 s on 16 vCPUs (Intel Xeon).", "Together these used 1.8 vCPU-hours."]}}